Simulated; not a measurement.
{"formula": "BeSe", "space_group": "F-43m", "property": "the gap in a hybrid made for molecules, with unscreened exchange at long range", "method": {"name": "a long-range corrected hybrid, starting from the crystal as relaxed in r²SCAN", "program": "dft", "settings": {"hybrid": "CAM-B3LYP"}, "run_in": "CAM-B3LYP", "as_run": ["The DFT code calculated the crystal as relaxed in r²SCAN, with no atom moved, in CAM-B3LYP, which has 19% exact exchange at short range and 65% at long range, with parameters fitted to molecules."], "in_general": "CAM-B3LYP (Yanai et al., 2004) and LC-ωPBE (Vydrov and Scuseria, 2006) lack a crystal's screening. Spin–orbit coupling and zero-point motion are left out. Allowing for those, in our tests CAM-B3LYP's gaps were 1 to 3 eV too wide in semiconductors and main-group oxides, and LC-ωPBE's 4 to 5, reaching 5 and 7 with partly filled d shells. CAM-B3LYP was within about 1 eV in alkali halides and alkaline-earth fluorides. The DFT code gives the levels and the moments. Our own scripts find the band edges, taking levels between the k-mesh's points from a like hybrid of shorter range."}, "notes": ["The DFT code calculated the crystal as relaxed in r²SCAN, with no atom moved, in CAM-B3LYP, which has 19% exact exchange at short range and 65% at long range, with parameters fitted to molecules."], "structure": {"cell": {"a": 5.163}, "sites": [["Be", "4a", 0, 0, 0], ["Se", "4c", 0.25, 0.25, 0.25]], "relaxed_in": "r²SCAN", "starting_structure": "a calculated one from the Materials Project"}, "values": {"band_gap_by_CAM-B3LYP_in_eV": 6.43}, "notes_on_the_results": {"notes": ["Band gap (CAM-B3LYP): 6.43 eV, indirect, from Γ to X. The least direct gap is 8.30 eV, at Γ. r²SCAN's own gap is 3.13 eV, and its least direct gap is 5.03 eV."]}, "run_times": {"this_calculation": ["CAM-B3LYP single point (2 atoms, 5×5×5 k-mesh): 7 s on 16 vCPUs (Intel Xeon).", "The DFT code, double-range-separated hybrid single point with band energies (2 atoms, 5×5×5 k-mesh, bands at 2 k-points): 5 s on 16 vCPUs (Intel Xeon).", "Together these used 3.2 vCPU-minutes."]}}